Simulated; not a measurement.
{"formula": "ZrNiCuAl", "space_group": "F-43m", "property": "plasma frequency and Fermi velocity", "method": {"name": "r²SCAN", "program": "The DFT code and BoltzTraP2 26.3.1", "known_error": "In our tests on 28 metals, its plasma frequencies missed the measured ones by 13% in the median and were mostly too high, most of all in the magnets Fe and FeSn, at 1.7 and 2.6 times the measured."}, "notes": ["BoltzTraP2 interpolated the bands from 120 irreducible k-points. The sums over the Fermi surface are at 300 K, without spin–orbit coupling. The plasma frequency is Drude's, unscreened. All electrons are taken to have one mean free path λ, which isn't calculated. Correlations that make electrons heavier are left out."], "structure": {"cell": {"a": 6.139}, "sites": [["Zr", "4a", 0, 0, 0], ["Ni", "4c", 0.25, 0.25, 0.25], ["Cu", "4d", 0.75, 0.75, 0.75], ["Al", "4b", 0.5, 0.5, 0.5]], "relaxed_in": "r²SCAN", "starting_structure": "a calculated one from the Open Quantum Materials Database"}, "values": {"plasma_frequency_eV": 3.48, "rms_fermi_velocity_1e5_m_per_s": 4.12, "resistivity_times_mean_free_path_1e-16_ohm_m2": 17.3}, "ground_state": {"method": "r²SCAN", "program": "dft", "energy_above_hull_meV_per_atom": 12, "magnetic_order": "none"}, "notes_on_the_results": {"notes": ["On their own k-mesh, these sums have 0.39 states per eV and atom at the Fermi level."]}, "run_times": {"this_property": ["r²SCAN single point with band energies, 3 runs (4 atoms, 9×9×9 k-mesh): from 7 s (bands at 56 k-points) to 19 s (bands at 320 k-points) on 4 vCPUs (AMD EPYC), summing to 35 s.", "BoltzTraP2, band interpolation and Boltzmann transport, 2 runs (4 atoms, 3 bands): 8 s (56 irreducible k-points) and 8 s (120 irreducible k-points) on 4 vCPUs (AMD EPYC).", "Together these used 3.4 vCPU-minutes."]}}